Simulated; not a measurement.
{"formula": "Cu2HgSnSe2S2", "space_group": "Fmm2", "property": "Pockels effect", "method": {"name": "r²SCAN perturbation theory for χ⁽²⁾, the Raman tensors, the Born charges and the vibrations at Γ, in a clamped cell at 0 K and at low optical frequency", "program": "The DFT code, with our own scripts for combining those by Veithen, Gonze and Ghosez's formula", "known_error": "The error of these figures isn't known, since our tests against measurement counted no such run."}, "notes": ["Copper's filled 3d levels lie too high in r²SCAN, which often makes the gap far too narrow, so the electrons' response may be several times too large.", "Where a cation has a lone pair, as Pb, Bi and Sn can, r²SCAN can greatly overstate the polar distortion, as it did in PbTiO₃ and Sn₂P₂S₆.", "The remaining notes are on the crystal's structure and ground state.", "r²SCAN puts Cu's and Ag's filled d levels too high, so such a compound's gap is typically 0.6 to 1.1 eV too narrow, and can close."], "caution": "Some of these results are doubtful; see the notes after them.", "structure": {"cell": {"a": 8.085, "b": 8.092, "c": 11.226}, "sites": [["Cu", "8b", 0.25, 0.25, 0], ["Hg", "4a", 0, 0, 0.2313], ["Sn", "4a", 0, 0, 0.7334], ["Se", "8c", 0, 0.2435, 0.8793], ["S", "8d", 0.2387, 0, 0.5965]], "relaxed_in": "r²SCAN", "starting_structure": "a calculated one from the Open Quantum Materials Database"}, "values": {"largest_r_pm_per_V": null, "largest_n3r_pm_per_V": null, "largest_n3r_over_the_permittivity_along_the_field_pm_per_V": null}, "ground_state": {"method": "r²SCAN", "program": "dft", "energy_above_hull_meV_per_atom": 25, "magnetic_order": "none"}, "notes_on_the_results": {"notes": ["This run failed a check, so its figures are only in these notes, as calculated, and aren't given as values. In r²SCAN the gap is only 0.07 eV, under our limit of 0.3 eV, below which a response of third order may be far off. In r²SCAN the least direct gap is only 0.07 eV, under our limit of 0.7 eV, below which a response of third order depends strongly on the gap, and may not be converged. In r²SCAN the gap is only 0.07 eV, under our limit of 0.1 eV, below which the response to a field may not be converged.", "The electrons' response keeps r²SCAN's own gap, which is about 0.1 eV on its k-mesh, though a mesh can miss the band edges. The cell is clamped, as above its acoustic resonances, so the part that a piezoelectric strain adds is left out.", "r in pm/V, with its electrons' and its ions' parts in brackets, and x, y and z along a, b and c: r₃₃ = +341 (+332, +9.73), r₁₃ = +322 (+305, +16.7), r₅₁ = +321 (+313, +8.04), r₂₃ = +89.9 (+84.6, +5.22), r₄₂ = +81.8 (+82.2, −0.37), and symmetry gives the rest.", "The largest coefficient for any polarisation of the light and direction of the field is 462 pm/V, for light polarised at θ = 44° from z and φ = 0° from x, and a field at θ = 44° from z and φ = 0° from x. The clamped permittivity along that field is 22.6.", "Of that coefficient, taken as positive, the electrons give +447 pm/V and the ions +15.0. The ions' largest parts come from the vibrations at 165 cm⁻¹ (+4.09 pm/V, with its kinetic energy 49% on Se and 45% on Cu), 36 cm⁻¹ (−3.23 pm/V, with 53% on Hg, 24% on Cu and 21% on Se) and 50 cm⁻¹ (+3.15 pm/V, with 55% on Hg, 27% on Sn and 11% on Se).", "The electrons' refractive index n at low frequency is 4.202 for light polarised along a, 4.089 along b and 4.150 along c. A field E changes the refractive index n by −n³rE/2.", "The product n³r reaches 33624 pm/V, for about the same light and field as r.", "The ratio of n³r to the clamped permittivity along the field reaches 1513 pm/V, for light polarised at θ = 45° from z and φ = 0° from x, and a field at θ = 34° from z and φ = 0° from x. There n is 4.176, the clamped permittivity is 21.9, and r is 454 pm/V, of which the electrons give +439 pm/V and the ions +15.5. The ions' largest parts come from the vibrations at 50 cm⁻¹ (+3.68 pm/V, with its kinetic energy 55% on Hg, 27% on Sn and 11% on Se) and 132 cm⁻¹ (+3.52 pm/V, with 77% on Cu).", "Spin–orbit coupling, which this response leaves out, closes the crystal's calculated gap, and if it closes the real one these values don't hold."]}, "run_times": {"this_property": ["r²SCAN DFPT Raman tensors and χ⁽²⁾ with their ground state (8 atoms, 4×4×4 k-mesh, 9×9×9 k-mesh for the density and further k-points of its own for the field's response): 9.3 min on 16 vCPUs (AMD EPYC).", "r²SCAN DFPT Γ-point phonons, permittivity and Born charges with their ground state (8 atoms, 200 k-points, 14×14×14 k-mesh for the density and further k-points of its own for the field's response): 2.9 min on 16 vCPUs (AMD EPYC).", "Together these used 3.2 vCPU-hours."]}}